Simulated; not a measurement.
{"material": "amorphous Ge₅₀As₁₇Se₂₄Te₉", "nominal_atomic_percent": {"As": 17.0, "Ge": 50.0, "Se": 24.0, "Te": 9.0}, "how_its_cells_were_made": "A learned potential (a NEP) cooled 6 melts of about 100 atoms (starting temperature 1200 K) at 0.7 K/ps, under 0.3 GPa, and another, PET-MAD, annealed them. VASP, in r²SCAN+rVV10 without spin, then relaxed each glass's atoms and volume at 0 K. The melts were cooled under a load, which was chosen to bring six trial glasses near their measured densities. So fast a quench leaves more disorder than a real glass has, and the composition may really crystallise or unmix.", "cell": "Number 2 of 6. One cell's values scatter about the glass's.", "atoms_in_the_cell": {"As": 18, "Ge": 52, "Se": 25, "Te": 9}, "structure": {"method": "A learned potential's quench, last relaxed in r²SCAN+rVV10 by our DFT code.", "cubic_cell_side_angstrom": 13.971, "positions_angstrom": {"As": [[1.63, 5.73, 0.04], [8.48, 8.5, 13.41], [12.33, 4.43, 4.28], [3.84, 7.05, 12.23], [7.96, 11.61, 1.67], [11.77, 10.5, 12.82], [13.25, 0.92, 4.92], [11.89, 6.42, 0.59], [11.05, 3.3, 2.52], [12.71, 11.67, 2.26], [11.18, 13.49, 1.59], [11.18, 4.84, 7.94], [10.24, 7.72, 5.69], [1.64, 11.77, 4.88], [0.94, 9.41, 5.07], [13.51, 5.0, 10.47], [11.1, 10.2, 10.46], [0.05, 7.34, 10.97]], "Ge": [[5.38, 12.96, 6.48], [5.97, 1.98, 7.25], [9.36, 10.8, 13.56], [8.9, 4.98, 8.88], [11.81, 12.92, 13.23], [0.96, 0.69, 10.51], [3.14, 9.32, 12.77], [6.51, 3.77, 11.52], [13.89, 7.44, 13.56], [3.87, 12.37, 8.51], [2.87, 7.91, 5.84], [11.03, 7.36, 8.05], [5.8, 8.06, 8.68], [2.55, 1.79, 0.47], [6.91, 9.37, 1.16], [9.01, 10.83, 3.77], [1.69, 4.72, 9.06], [5.43, 5.71, 4.07], [1.61, 12.25, 7.38], [6.68, 4.39, 7.76], [2.41, 6.88, 10.25], [9.72, 2.37, 4.3], [6.14, 1.74, 4.67], [12.1, 12.1, 9.32], [13.26, 12.44, 4.57], [4.63, 0.22, 0.68], [6.85, 9.67, 7.05], [10.2, 8.14, 1.19], [2.73, 4.26, 5.23], [0.3, 10.06, 7.39], [10.44, 5.29, 5.61], [6.11, 7.63, 11.22], [13.76, 0.28, 12.67], [3.6, 2.62, 8.55], [0.57, 4.09, 12.55], [12.88, 1.54, 2.0], [6.28, 2.13, 0.7], [10.07, 13.68, 11.7], [11.07, 9.88, 2.84], [9.66, 12.98, 4.86], [12.77, 6.51, 2.97], [12.81, 8.78, 9.22], [3.64, 10.78, 10.7], [8.05, 8.89, 5.02], [7.9, 13.04, 6.62], [5.46, 12.65, 2.51], [6.98, 7.65, 3.12], [4.8, 10.39, 0.25], [12.31, 8.49, 4.48], [1.13, 5.67, 2.46], [0.67, 0.64, 6.98], [8.74, 1.72, 12.11]], "Se": [[1.44, 3.48, 3.32], [5.96, 10.09, 10.9], [8.37, 4.17, 5.18], [10.83, 0.1, 9.5], [0.45, 12.21, 9.97], [3.64, 11.02, 2.24], [3.37, 0.43, 9.87], [8.95, 4.15, 11.3], [5.1, 10.65, 5.73], [13.74, 1.93, 8.81], [1.38, 13.57, 0.26], [2.61, 1.94, 6.33], [5.15, 12.49, 13.0], [9.05, 6.52, 2.56], [2.39, 2.68, 11.94], [8.17, 11.28, 8.22], [6.5, 1.41, 11.34], [4.45, 13.96, 4.39], [5.59, 3.21, 2.83], [5.35, 4.85, 9.82], [8.38, 12.08, 11.72], [8.71, 2.03, 0.47], [8.14, 0.67, 3.57], [8.15, 1.14, 7.89], [5.57, 6.3, 6.77]], "Te": [[3.08, 8.89, 8.68], [12.51, 2.55, 13.3], [11.12, 1.43, 6.35], [1.03, 9.63, 0.35], [11.87, 11.29, 6.73], [3.28, 7.17, 3.04], [8.87, 7.52, 9.59], [5.64, 4.53, 13.77], [0.94, 5.92, 6.69]]}}, "density": {"method": "The volume that VASP's r²SCAN+rVV10 gave after the learned potential's quench.", "known_error": "It was about 4% under the measured density in 32 chalcogenide glasses and films.", "g_per_cm3": 5.02}, "thermal_conductivity": {"method": "Calculated by the harmonic theory of Allen and Feldman, in r²SCAN+rVV10 without spin, by our plane-wave PAW DFT code. That relaxed the cell's atoms again at its volume, to 0.003 eV/Å, and found its force constants by perturbation theory, at 300 eV and Γ. They were interpolated to 4×4×4 wavevectors. The long-ranged forces of the Born charges are left out in this cell, where the filled and empty levels at that k-point, which may be a defect's, lie within 0.5 eV, and the levels there are smeared by 0.05 eV. A mode's diffusivity sums its couplings to the others by the heat flux, and we gave that sum's delta function a Gaussian's standard deviation of 0.42 meV, which is four spacings of the lower half of the modes. The modes have Bose–Einstein statistics, and the structure is frozen at every temperature. Anharmonicity, the long free paths of sound waves, any electrons' heat and a film's interfaces are left out.", "known_error": "It usually reads low, and it failed its check on changes. For about 35 chalcogenide glasses and films at room temperature, it gave a median of about 0.75 of the measured value, and 0.6 to 1.15 for eight in ten. Most bulk selenides read about 0.7, as did Ge₂Sb₂Te₅, the best-measured film, while one laboratory's films and two Te-rich glasses mostly read high. It followed the changes among bulk Ge–Ga–Se glasses, but among like tellurides it did worse than assuming none. Other temperatures are unchecked, and many such glasses soften or crystallise below 600 K.", "at_300_k_w_per_m_k": 0.222, "along_x_y_and_z_at_300_k_w_per_m_k": [0.203, 0.224, 0.24], "by_temperature_w_per_m_k": {"100 K": 0.197, "150 K": 0.211, "200 K": 0.218, "250 K": 0.221, "300 K": 0.222, "400 K": 0.224, "500 K": 0.225, "600 K": 0.225}}, "run_times": ["r²SCAN+rVV10 relaxation, perturbation theory and Allen–Feldman sums in our DFT code (104 atoms): 949 s on 16 vCPUs (AMD EPYC)."]}